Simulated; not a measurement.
{"formula": "Ag2Mn2AlS6", "space_group": "C2/m", "property": "electric field gradients and quadrupole couplings", "method": {"name": "r²SCAN", "program": "dft", "known_error": "In our tests on 74 crystals, none a known magnet or with a U, 83 quadrupole couplings lay typically 10% from the measured ones, but small ones can be far off, and in four salts with nearly degenerate d orbitals Fe's Mössbauer splittings were mostly 1.6 to 3 times too large."}, "notes": ["The gradients are for atoms at rest. Vzz is the tensor's principal value of largest size. A coupling is the size of eQVzz/h, for the isotope's tabulated quadrupole moment Q (Stone, IAEA, INDC(NDS)-0833, 2021). A site's number counts its element's sites in the structure's order.", "The gradients are those of the magnetic state, whose order, uneven filling of the orbitals or slight distortion can give a site a gradient or an asymmetry that the structure's symmetry forbids. Where it makes a site's atoms differ, the largest is given. An NQR line leaves out the hyperfine field of that order, which would split it.", "The remaining notes are on the crystal's structure and ground state.", "Without a U, r²SCAN can turn an insulating sulfide or selenide with moments into a metal, as r²SCAN did GaV₄S₈ in our tests, though most such metals had no gap in HSE06 either.", "r²SCAN can give a metal moments that are too large, or that the real one lacks, and can choose the wrong order."], "caution": "Some of these results are doubtful; see the notes after them.", "structure": {"cell": {"a": 6.091, "b": 10.4, "c": 7.816, "beta": 124.75}, "sites": [["Ag", "4g", 0, 0.3437, 0], ["Mn", "4h", 0, 0.3333, 0.5], ["Al", "2c", 0, 0, 0.5], ["S", "4i", 0.4818, 0, 0.7041], ["S", "8j", 0.0037, 0.168, 0.2898]], "relaxed_in": "r²SCAN", "starting_structure": "a calculated one from the Alexandria database"}, "values": {"sites": {"Ag": {"Vzz_1e21_V_per_m2": -5.92, "asymmetry": 0.39}, "Mn": {"Vzz_1e21_V_per_m2": 0.49, "asymmetry": 0.27, "isotope": "55Mn", "quadrupole_coupling_size_MHz": 3.87, "highest_NQR_line_MHz": 1.15}, "Al": {"Vzz_1e21_V_per_m2": 0.17, "asymmetry": 0.32, "Vzz_axis": "at 47° to its shortest bond (to S)", "isotope": "27Al", "quadrupole_coupling_size_MHz": 0.605, "highest_NQR_line_MHz": 0.178}, "S1": {"Vzz_1e21_V_per_m2": -6.2, "asymmetry": 0.49, "isotope": "33S", "quadrupole_coupling_size_MHz": 10.4, "highest_NQR_line_MHz": 5.41}, "S2": {"Vzz_1e21_V_per_m2": -3.39, "asymmetry": 0.67, "isotope": "33S", "quadrupole_coupling_size_MHz": 5.69, "highest_NQR_line_MHz": 3.05}}}, "ground_state": {"method": "r²SCAN", "program": "dft", "energy_above_hull_meV_per_atom": 46, "magnetic_order": "ferromagnetic"}, "notes_on_the_results": {"notes": ["By Löwdin's projections, Al's p orbital along the axis of Vzz holds 0.57 electrons, and the two across it 0.59 each on average. These counts move charge from anions to cations, so they compare only between sites with like neighbours, and to about 0.03 electron. In our tests an imbalance of under 0.2 electron followed the gradient poorly.", "At Ag, Mn, S1 and S2, a coarser mesh of k-points may change the gradient by up to a quarter, or by 0.04 × 10²¹ V/m² where it is small.", "The remaining notes are on the crystal's structure and ground state.", "The crystal's relaxation moved far from the starting structure."]}, "run_times": {"this_property": ["r²SCAN single point with electric field gradients, 2 runs (11 atoms, spin-polarised): 43 s (448 k-points) and 87 s (864 k-points) on 16 vCPUs (AMD EPYC).", "r²SCAN single point (11 atoms, 8×8×8 k-mesh, spin-polarised): 63 s on 16 vCPUs (AMD EPYC).", "Together these used 51 vCPU-minutes."]}}